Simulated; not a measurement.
{"material": "amorphous Ta₀.₇Ca₀.₃O₁.₄₉N₀.₃₇ on GaN", "family": "amorphous insulators on GaN and silicon carbide", "design": {"channel": "GaN", "host": "Ta", "guest": "Ca", "share": 0.3, "nitrogen": 0.2}, "what": "one cell of amorphous Ta₀.₇Ca₀.₃O₁.₄₉N₀.₃₇", "formula": "Ca11Ta25N13O54", "method": "Quenched from the melt with the learned potential PET-MAD, which also gave the vibrations, and relaxed with its cell in r²SCAN (our DFT code). The gap with vibrations is from one snapshot, so its difference from the gap at rest is noisy. A gap is at Γ. It passes over one filled level for every 20 anions, and up to as many empty ones that are spread over fewer than ten atoms. The optical permittivity is from r²SCAN in VASP.", "check_against_measurements": {"summary": "Barriers for holes were compared with 18 photoemission values from three groups, mostly of simple oxides on GaN. A change of insulator within one group's values was 0.63 eV off, against 1.03 eV for predicting no change, but among the metal oxides alone it was hardly better than predicting no change. Barriers for electrons failed the same check (1.6 eV off, no better than no change), and oxynitrides, the interface's own dipole and the other properties are unchecked.", "properties": {"barrier for holes": {"bar": "missed, with an error in a change of 0.63 eV, where 0.5 was allowed and predicting no change gives 1.03", "least_change_taken_as_resolved": "0.65 eV"}}, "failed": {"barrier for electrons": "an error in a change of 1.63 eV, against a bar of 0.50 and 1.60 for predicting no change"}}, "known_limit": "Against 12 measured cases on GaN and SiC, ten of this method's conduction edges were within about 0.8 eV, as often high as low. MgO's was about 3 eV too low, and that of an oxide of Al and Ti 1.5 eV too high. So a change in the barrier for electrons between insulators was no better than predicting none.", "caveats": ["By our own rule, a cell is partly crystallised if its cations' strongest Bragg peak is over half a perfect crystal's. Glassy ones have 0.15 to 0.4 of it, and some lie between.", "The hybrid's gaps of these glasses can miss those of real films by about 2 eV either way. Silica's is 9.9 eV against a measured 8.9 (Afanas'ev and Stesmans, 2000), and MgO's barriers on GaN are 2.3 eV for holes and 0.1 for electrons, against a measured 1.2 and 2.8 (Supardan and colleagues, 2019)."], "quench_ps": 15.0, "partly_crystallised": false, "density_g_cm3": 6.88, "optical_permittivity_zz": 4.295, "gap_ev": {"r2scan": 3.205, "hse06": 4.079, "dielectric_dependent_pbe0": 4.694, "dielectric_dependent_pbe0_with_vibrations": 4.573}, "cations": {"Ca": {"anions_around": 6.545, "median_bond_angstrom": 2.408}, "Ta": {"anions_around": 5.68, "median_bond_angstrom": 1.999}}, "largest_force_left_ev_angstrom": 0.026, "structure_from_learned_potential": {"lattice_angstrom": [[11.387, 0.0, 0.0], [0.0, 11.387, 0.0], [0.0, 0.0, 11.387]], "sites_fractional": [["O", 0.7659, 0.4075, 0.5798], ["Ca", 0.6818, 0.4608, 0.1618], ["Ta", 0.4899, 0.9896, 0.4561], ["Ta", 0.1782, 0.2328, 0.2726], ["O", 0.0258, 0.2373, 0.1799], ["O", 0.5493, 0.1375, 0.4709], ["O", 0.0484, 0.9378, 0.5208], ["Ca", 0.9524, 0.8569, 0.3208], ["Ca", 0.3584, 0.6651, 0.5378], ["Ta", 0.288, 0.8377, 0.317], ["O", 0.3416, 0.0381, 0.5446], ["N", 0.9843, 0.5209, 0.6074], ["Ta", 0.2087, 0.9495, 0.5974], ["Ta", 0.371, 0.0621, 0.1556], ["O", 0.3755, 0.1546, 0.0142], ["O", 0.3494, 0.2053, 0.2464], ["O", 0.0738, 0.1263, 0.3759], ["O", 0.4473, 0.9744, 0.8812], ["Ta", 0.8787, 0.5362, 0.4412], ["O", 0.0269, 0.5663, 0.0812], ["Ta", 0.4335, 0.6414, 0.1809], ["Ca", 0.6693, 0.8907, 0.1803], ["O", 0.8264, 0.8438, 0.4628], ["O", 0.2249, 0.3857, 0.6571], ["N", 0.9067, 0.0153, 0.7738], ["Ta", 0.0161, 0.126, 0.5283], ["O", 0.5497, 0.7409, 0.1318], ["Ta", 0.9672, 0.6357, 0.7435], ["O", 0.2527, 0.8502, 0.7119], ["Ta", 0.9224, 0.7001, 0.0359], ["N", 0.1231, 0.0867, 0.6689], ["O", 0.8109, 0.261, 0.7831], ["Ta", 0.1254, 0.4218, 0.5198], ["N", 0.9915, 0.2852, 0.5724], ["O", 0.4245, 0.1954, 0.7401], ["N", 0.5912, 0.2354, 0.9702], ["O", 0.961, 0.1634, 0.9481], ["Ta", 0.4652, 0.5361, 0.8455], ["O", 0.8094, 0.2793, 0.0895], ["O", 0.54, 0.3954, 0.5182], ["N", 0.8629, 0.7093, 0.8766], ["O", 0.0331, 0.3591, 0.7997], ["Ta", 0.8797, 0.9112, 0.6191], ["O", 0.8545, 0.507, 0.7999], ["O", 0.203, 0.3795, 0.211], ["O", 0.5148, 0.8698, 0.5769], ["Ca", 0.1239, 0.5663, 0.2721], ["O", 0.143, 0.9752, 0.9243], ["O", 0.2498, 0.8294, 0.4764], ["Ca", 0.3798, 0.3537, 0.0935], ["O", 0.5462, 0.0488, 0.1436], ["N", 0.378, 0.699, 0.3262], ["Ta", 0.6724, 0.788, 0.5148], ["N", 0.0879, 0.7684, 0.0105], ["O", 0.2115, 0.2946, 0.4354], ["O", 0.6067, 0.285, 0.2272], ["O", 0.7905, 0.0977, 0.2359], ["N", 0.1354, 0.8173, 0.2467], ["O", 0.8019, 0.5626, 0.0388], ["Ta", 0.216, 0.3538, 0.8256], ["O", 0.619, 0.893, 0.3844], ["O", 0.4873, 0.4922, 0.2007], ["O", 0.9424, 0.6549, 0.3554], ["O", 0.339, 0.6426, 0.9011], ["O", 0.1931, 0.1996, 0.8713], ["Ta", 0.6552, 0.1825, 0.1109], ["Ta", 0.7934, 0.1113, 0.8528], ["Ta", 0.1783, 0.602, 0.9799], ["Ta", 0.9066, 0.1363, 0.1269], ["N", 0.3802, 0.3993, 0.866], ["O", 0.3096, 0.9017, 0.1028], ["Ca", 0.6799, 0.285, 0.4164], ["Ta", 0.9023, 0.3698, 0.6872], ["O", 0.1953, 0.0766, 0.171], ["Ca", 0.3884, 0.2536, 0.5576], ["O", 0.2761, 0.6184, 0.1184], ["Ca", 0.9696, 0.383, 0.9987], ["O", 0.6365, 0.4917, 0.7633], ["O", 0.6102, 0.7039, 0.8489], ["Ca", 0.3049, 0.8489, 0.8977], ["O", 0.9845, 0.9845, 0.1369], ["O", 0.7625, 0.6284, 0.5447], ["Ta", 0.6159, 0.5152, 0.5933], ["N", 0.732, 0.8496, 0.66], ["O", 0.6425, 0.0685, 0.8009], ["O", 0.8618, 0.0693, 0.539], ["O", 0.7661, 0.4648, 0.3459], ["O", 0.5809, 0.5192, 0.9746], ["O", 0.5603, 0.6529, 0.5045], ["Ta", 0.1295, 0.9066, 0.1043], ["O", 0.7711, 0.0595, 0.0155], ["O", 0.2076, 0.5504, 0.466], ["O", 0.1094, 0.6192, 0.8166], ["Ta", 0.4847, 0.1366, 0.8746], ["Ta", 0.0694, 0.0861, 0.8359], ["Ca", 0.5754, 0.8799, 0.7719], ["N", 0.176, 0.4385, 0.9672], ["N", 0.3927, 0.9739, 0.3158], ["O", 0.4563, 0.5614, 0.6772], ["O", 0.9759, 0.7791, 0.6645], ["O", 0.0118, 0.4354, 0.389], ["O", 0.8455, 0.7913, 0.1467], ["Ta", 0.7206, 0.5896, 0.8871]]}, "structure_after_r2scan": {"lattice_angstrom": [[11.203, -0.018, -0.058], [-0.018, 11.398, -0.138], [-0.058, -0.138, 11.363]], "sites_fractional": [["O", 0.7632, 0.4033, 0.5776], ["Ca", 0.699, 0.4588, 0.1639], ["Ta", 0.4916, 0.9869, 0.4565], ["Ta", 0.1747, 0.2353, 0.2746], ["O", 0.0214, 0.2464, 0.1796], ["O", 0.5547, 0.1338, 0.4753], ["O", 0.0428, 0.9368, 0.5202], ["Ca", 0.9593, 0.8506, 0.3364], ["Ca", 0.359, 0.6816, 0.5398], ["Ta", 0.2855, 0.8421, 0.3022], ["O", 0.3423, 0.0434, 0.5454], ["N", 0.9904, 0.5132, 0.6122], ["Ta", 0.2074, 0.9536, 0.5925], ["Ta", 0.373, 0.0648, 0.1606], ["O", 0.3976, 0.1707, 0.0267], ["O", 0.3485, 0.2048, 0.2566], ["O", 0.0674, 0.1248, 0.3709], ["O", 0.423, 0.979, 0.8756], ["Ta", 0.8848, 0.5301, 0.4469], ["O", 0.0533, 0.568, 0.0857], ["Ta", 0.4469, 0.6446, 0.1763], ["Ca", 0.6829, 0.8984, 0.1809], ["O", 0.8224, 0.8362, 0.4674], ["O", 0.2311, 0.3743, 0.6622], ["N", 0.8916, 0.0249, 0.7724], ["Ta", 0.0079, 0.1242, 0.5237], ["O", 0.5556, 0.755, 0.134], ["Ta", 0.9774, 0.638, 0.7436], ["O", 0.2614, 0.8464, 0.6941], ["Ta", 0.937, 0.6936, 0.0408], ["N", 0.1202, 0.0907, 0.668], ["O", 0.7842, 0.2543, 0.7674], ["Ta", 0.1281, 0.4213, 0.5269], ["N", 0.9845, 0.2847, 0.561], ["O", 0.3991, 0.2161, 0.7563], ["N", 0.6178, 0.216, 0.9462], ["O", 0.9393, 0.1677, 0.9587], ["Ta", 0.4751, 0.5509, 0.8531], ["O", 0.7982, 0.2851, 0.0968], ["O", 0.5357, 0.3902, 0.5164], ["N", 0.8723, 0.7023, 0.8807], ["O", 0.0142, 0.2875, 0.7923], ["Ta", 0.8711, 0.916, 0.6293], ["O", 0.8756, 0.4946, 0.806], ["O", 0.2072, 0.3802, 0.2123], ["O", 0.5028, 0.8592, 0.5703], ["Ca", 0.1407, 0.5655, 0.2795], ["O", 0.1176, 0.9919, 0.9276], ["O", 0.2457, 0.8417, 0.4616], ["Ca", 0.3955, 0.3634, 0.1273], ["O", 0.5479, 0.0432, 0.1421], ["N", 0.3622, 0.6968, 0.3117], ["Ta", 0.6696, 0.7818, 0.5148], ["N", 0.0998, 0.7683, 0.004], ["O", 0.2132, 0.2919, 0.4377], ["O", 0.5818, 0.2916, 0.2096], ["O", 0.7727, 0.1153, 0.2362], ["N", 0.1296, 0.8203, 0.2367], ["O", 0.8242, 0.5512, 0.0386], ["Ta", 0.2487, 0.3427, 0.8264], ["O", 0.6179, 0.8895, 0.385], ["O", 0.5157, 0.5114, 0.2245], ["O", 0.947, 0.6505, 0.3654], ["O", 0.3525, 0.6661, 0.8979], ["O", 0.198, 0.2022, 0.8937], ["Ta", 0.648, 0.1811, 0.1072], ["Ta", 0.7649, 0.1159, 0.8565], ["Ta", 0.1903, 0.6015, 0.9703], ["Ta", 0.9011, 0.1415, 0.1282], ["N", 0.3923, 0.4148, 0.8929], ["O", 0.3037, 0.9091, 0.1032], ["Ca", 0.6797, 0.2783, 0.4095], ["Ta", 0.894, 0.3566, 0.6886], ["O", 0.1925, 0.0841, 0.1664], ["Ca", 0.3861, 0.25, 0.556], ["O", 0.3049, 0.5777, 0.0975], ["Ca", 0.9732, 0.3799, 0.9977], ["O", 0.6447, 0.4891, 0.7659], ["O", 0.6184, 0.6976, 0.851], ["Ca", 0.2689, 0.8562, 0.8845], ["O", 0.9752, 0.9908, 0.1487], ["O", 0.7623, 0.6222, 0.5482], ["Ta", 0.6135, 0.5109, 0.593], ["N", 0.7201, 0.8504, 0.6617], ["O", 0.6221, 0.0529, 0.7895], ["O", 0.8523, 0.0645, 0.5332], ["O", 0.7753, 0.4531, 0.3476], ["O", 0.5947, 0.5272, 0.9844], ["O", 0.5574, 0.643, 0.4992], ["Ta", 0.1205, 0.917, 0.0991], ["O", 0.7637, 0.052, 0.0202], ["O", 0.217, 0.5475, 0.4798], ["O", 0.1279, 0.649, 0.8044], ["Ta", 0.4766, 0.1351, 0.8739], ["Ta", 0.0568, 0.114, 0.8313], ["Ca", 0.5522, 0.8647, 0.773], ["N", 0.1506, 0.4502, 0.9136], ["N", 0.3954, 0.9789, 0.3132], ["O", 0.4604, 0.5645, 0.6831], ["O", 0.9681, 0.779, 0.666], ["O", 0.0229, 0.4358, 0.3887], ["O", 0.8576, 0.7838, 0.1503], ["Ta", 0.7335, 0.5829, 0.8885]]}, "run_times": ["r²SCAN and HSE06 on the channel's crystal in our DFT code (4 atoms): 11 s on 16 vCPUs (Intel Xeon).", "melt, quench and vibrations of the glass with PET-MAD, 6 runs (103 atoms): 727 to 2,045 s each on 4 vCPUs (AMD EPYC, Intel Xeon).", "r²SCAN relaxation of the glass in our DFT code, 6 runs (103 atoms): 327 to 917 s each on 16 vCPUs (Intel Xeon).", "levels of the glass in our DFT code, once with HSE06 and twice with dielectric-dependent PBE0, 6 runs (103 atoms): 311 to 1,018 s each on 16 vCPUs (Intel Xeon).", "melt and quench of the insulator on the channel with PET-MAD, 10 runs (282 atoms): 662 to 3,129 s each on 16 vCPUs (AMD EPYC, Intel Xeon).", "r²SCAN relaxation of the stack in our DFT code, 10 runs (372 atoms): 605 to 873 s each on 16 vCPUs (Intel Xeon)."]}